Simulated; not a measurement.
{"formula": "C21H15BrO", "space_group": "Cc", "property": "effective masses", "method": {"name": "r²SCAN+rVV10 without spin–orbit coupling or phonons, as the bare bands' conductivity masses, averaged over each edge's carriers at 300 K", "program": "The DFT code and BoltzTraP2 26.3.1"}, "notes": ["A carrier's mass is the harmonic mean over directions.", "The distance to the next band is the least at one k-point, among the states within 0.1 eV of the edge.", "A density-of-states mass gives the effective density of states at 300 K, and can lie under the conductivity mass where a band isn't parabolic.", "Values are capped at 50 mₑ. A heavier mass is only rough, and the interpolation's noise can make it far too light.", "Coordinates of k are in the reciprocal axes of the conventional cell.", "The remaining notes are on the crystal's structure and ground state.", "In a crystal of molecules, the gap in r²SCAN+rVV10 was typically 35 to 45% narrower than by G₀W₀ in our tests."], "structure": {"cell": {"a": 36.859, "b": 6.976, "c": 5.92, "beta": 92.23}, "sites": [["C", "4a", 0, 0.1622, 0], ["C", "4a", 0.014, 0.3363, 0.5915], ["C", "4a", 0.0351, 0.1666, 0.9233], ["C", "4a", 0.043, 0.2515, 0.716], ["C", "4a", 0.0802, 0.2521, 0.6312], ["C", "4a", 0.0872, 0.3245, 0.4163], ["C", "4a", 0.11, 0.1805, 0.7608], ["C", "4a", 0.122, 0.3277, 0.3369], ["C", "4a", 0.1448, 0.1846, 0.6823], ["C", "4a", 0.1517, 0.2585, 0.4675], ["C", "4a", 0.1872, 0.2594, 0.3714], ["C", "4a", 0.2192, 0.2161, 0.4762], ["C", "4a", 0.2525, 0.2143, 0.347], ["C", "4a", 0.288, 0.2291, 0.4743], ["C", "4a", 0.2907, 0.3067, 0.6916], ["C", "4a", 0.3195, 0.1733, 0.3682], ["C", "4a", 0.3244, 0.331, 0.8009], ["C", "4a", 0.3534, 0.1936, 0.4764], ["C", "4a", 0.3552, 0.2732, 0.6921], ["C", "4a", 0.4716, 0.2565, 0.3716], ["C", "4a", 0.479, 0.1674, 0.1686], ["H", "4a", 0.0185, 0.4078, 0.4328], ["H", "4a", 0.0565, 0.1003, 0.0265], ["H", "4a", 0.0653, 0.3791, 0.3077], ["H", "4a", 0.1062, 0.12, 0.9265], ["H", "4a", 0.1265, 0.3853, 0.1701], ["H", "4a", 0.1669, 0.1269, 0.7878], ["H", "4a", 0.1878, 0.2987, 0.1934], ["H", "4a", 0.2213, 0.1817, 0.6548], ["H", "4a", 0.2668, 0.3505, 0.7785], ["H", "4a", 0.3171, 0.1126, 0.1998], ["H", "4a", 0.3265, 0.393, 0.9683], ["H", "4a", 0.3777, 0.1483, 0.3949], ["H", "4a", 0.4442, 0.2614, 0.431], ["H", "4a", 0.4575, 0.0978, 0.0693], ["H", "4a", 0.4949, 0.406, 0.6601], ["O", "4a", 0.2516, 0.2033, 0.1394], ["Br", "4a", 0.401, 0.3013, 0.8467]], "relaxed_in": "r²SCAN+rVV10", "starting_structure": "a measured one from the Crystallography Open Database"}, "values": {"electron_mass_mₑ": 6.7, "electron_masses_by_direction_mₑ": {"along c": 5.6, "along b": 5.7, "normal to the bc plane": 10}, "electron_density_of_states_mass_mₑ": 3.9, "effective_density_of_conduction_states_at_300_K_per_cm3": 1.9e+20, "conduction_bottom_at": "zone-boundary point k = (1, 0, 0)", "distance_to_the_next_conduction_band_eV": 0.23, "hole_mass_mₑ": 48, "hole_masses_by_direction_mₑ": {"at 9° from c": 40, "at 9° from the normal to the bc plane": 50, "along b": "over 50"}, "hole_density_of_states_mass_mₑ": 21, "effective_density_of_valence_states_at_300_K_per_cm3": 2.3e+21, "valence_top_at": "zone-boundary point k = (1, 0, −0.5)", "distance_to_the_next_valence_band_eV": 0.0}, "ground_state": {"method": "r²SCAN+rVV10", "program": "dft", "energy_above_hull_meV_per_atom": 193, "magnetic_order": "none"}, "notes_on_the_results": {"notes": ["Holes, whose edge lies at the zone-boundary point k = (1, 0, −0.5): 39.9 mₑ at 9° from c, 49.9 at 9° from the normal to the bc plane and 58 along b, with a harmonic mean of 48.1. Their density-of-states mass, with all bands and valleys, is 20.6 mₑ. Two bands meet at the edge, to within 5 meV.", "The remaining notes are on the crystal's structure and ground state.", "Its volume ends 9% smaller than in the measured structure from which it began. The calculation leaves out thermal and zero-point expansion."], "on_the_method": {"known_error": "We have no test on crystals of molecules or on bands as narrow as its electrons' and holes', whose masses depend strongly on the functional, and whose real carriers often hop as small polarons."}}, "run_times": {"this_property": ["r²SCAN+rVV10 single point with band energies, 6 runs (76 atoms, 20 k-points): from 9 s (bands at 1 k-point) to 2.5 min (bands at 320 k-points) on 16 vCPUs (AMD EPYC), summing to 6.5 min.", "BoltzTraP2, band interpolation and Boltzmann transport (76 atoms, 6 bands, 151 irreducible k-points): 3 s on 4 vCPUs (Intel Xeon).", "Together these used 1.8 vCPU-hours."]}}